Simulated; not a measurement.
{"formula": "CrIr2Pd", "space_group": "R-3m", "property": "electric field gradients and quadrupole couplings", "method": {"name": "r²SCAN", "program": "our DFT code", "known_error": "These runs use our DFT code's usual PAW data, as the ground state did."}, "notes": ["The gradients are for atoms at rest. Vzz is the tensor's principal value of largest size. A coupling is the size of eQVzz/h, for the isotope's tabulated quadrupole moment Q (Stone, IAEA, INDC(NDS)-0833, 2021).", "Spin–orbit coupling is left out, which can move the gradients at and beside Ir. In our tests it moved some heavy elements' by next to nothing, and Bi's in Bi₂Se₃ by over half.", "The gradients are those of the magnetic state, whose order, uneven filling of the orbitals or slight distortion can give a site a gradient or an asymmetry that the structure's symmetry forbids. Where it makes a site's atoms differ, the largest is given. An NQR line leaves out the hyperfine field of that order, which would split it.", "The remaining notes are on the crystal's structure and ground state.", "r²SCAN puts the magnetic metals Cr, Fe and Co too low in energy beside many of their compounds, so one that has been made can seem unstable, most of all where that element is among its competing phases.", "r²SCAN can give a metal moments that are too large, or that the real one lacks, and can choose the wrong order."], "caution": "Some of these results are doubtful; see the notes after them.", "structure": {"cell": {"a": 2.716, "c": 26.403}, "sites": [["Cr", "3a", 0, 0, 0], ["Ir", "6c", 0, 0, 0.2555], ["Pd", "3b", 0, 0, 0.5]], "relaxed_in": "r²SCAN", "starting_structure": "a calculated one from the Alexandria database"}, "values": {"sites": {"Cr": {"Vzz_1e21_V_per_m2": -2.5, "asymmetry": 0.84, "isotope": "53Cr", "quadrupole_coupling_size_MHz": 9.06, "highest_NQR_line_MHz": 5.03}, "Ir": {"Vzz_1e21_V_per_m2": 4.62, "asymmetry": 0.55, "Vzz_axis": "at 33° to its shortest bond (to Cr)", "isotope": "191Ir", "quadrupole_coupling_size_MHz": 91.2, "highest_NQR_line_MHz": 47.8}, "Pd": {"Vzz_1e21_V_per_m2": 1.21, "asymmetry": 0.29, "isotope": "105Pd", "quadrupole_coupling_size_MHz": 19.3, "highest_NQR_line_MHz": 5.7}}}, "ground_state": {"method": "r²SCAN", "program": "our DFT code", "energy_above_hull_meV_per_atom": 109, "magnetic_order": "antiferromagnetic"}, "notes_on_the_results": {"notes": ["By Löwdin's projections in our DFT code, Ir's d orbitals hold 7.91 electrons, and dxy + dx²−y² − (dxz + dyz)/2 − dz² is −0.15, with z along the axis of Vzz. These counts move charge from anions to cations, so they compare only between sites with like neighbours, and to about 0.03 electron. A positive imbalance makes Vzz more positive, but uneven p orbitals, which aren't counted, often outweigh it.", "The gradient at Pd is what is left of large parts that cancel. In our repeats of gradients over 0.3 × 10²¹ V/m² that passed our other checks, our DFT code's and VASP's sizes differed by over a quarter at 3 of 36 sites of Pd.", "The gradient at Ir is less sure than the known error says.", "At Cr and Pd, a coarser mesh of k-points may change the gradient by up to a quarter, or by 0.04 × 10²¹ V/m² where it is small.", "Where the asymmetry is near 1, Vzz's sign and axis say little.", "The remaining notes are on the crystal's structure and ground state.", "In its magnetic order, a distortion strains the crystal by up to 0.8% and shifts atoms by up to 0.02 Å, which is averaged out in the structure that is given."]}, "run_times": {"this_property": ["Our DFT code, r²SCAN single point with electric field gradients (8 atoms, 3,960 k-points, spin-polarised): 5.9 min on 16 vCPUs (Intel Xeon).", "Our DFT code, r²SCAN single point with electric field gradients on a coarser k-mesh as a check (8 atoms, 1,728 k-points, spin-polarised): 2.2 min on 16 vCPUs (Intel Xeon).", "Our DFT code, r²SCAN single point (8 atoms, 2,700 k-points, spin-polarised): 1.9 min on 16 vCPUs (AMD EPYC).", "Together these used 2.7 vCPU-hours."]}}